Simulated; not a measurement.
{"formula": "CaLu2O4", "space_group": "Pnma", "property": "electronic permittivity and Born charges", "method": {"name": "HSE06 perturbation theory, with the ions held, on the structure from r²SCAN", "program": "dft", "known_error": "In our tests of HSE06 on 19 crystals without moments, the electronic permittivity was typically 2% from the measured one, and at worst 35% too low."}, "notes": ["The indices and the reflectance, at normal incidence, hold well below the gap and above the vibrations, and the polarisability is by Clausius and Mossotti's relation. A single permittivity is a mean over directions, and the single index and the reflectance follow from the mean electronic permittivity. The principal indices are listed lowest first, and the birefringence is their spread.", "Tensors have x along a and y in the plane of a and b, and a Born tensor is that of the atom at its site's listed position, with a row for each direction of the field. An element's sites are numbered in the structure's order.", "The structure's stability wasn't tested in HSE06.", "The remaining notes are on the crystal's structure and ground state.", "The gap in r²SCAN is typically 20 to 30% too narrow, by our tests."], "structure": {"cell": {"a": 9.695, "b": 3.285, "c": 11.549}, "sites": [["Ca", "4c", 0.2454, 0.25, 0.1489], ["Lu", "4c", 0.0771, 0.25, 0.8895], ["Lu", "4c", 0.0783, 0.25, 0.3875], ["O", "4c", 0.0783, 0.25, 0.58], ["O", "4c", 0.2868, 0.25, 0.8186], ["O", "4c", 0.3686, 0.25, 0.5216], ["O", "4c", 0.4906, 0.25, 0.2857]], "relaxed_in": "r²SCAN", "starting_structure": "a measured one from the Crystallography Open Database"}, "values": {"electronic_permittivity": 3.76, "refractive_index": 1.94, "principal_refractive_indices": [1.914, 1.937, 1.968], "birefringence": 0.053, "reflectance_below_the_gap": 0.102, "electronic_polarisability_Å3_per_formula_unit": 10.5, "electronic_permittivity_tensor": [[3.66, 0, 0], [0, 3.87, 0], [0, 0, 3.75]], "born_charges_e": [{"site": "Ca", "mean": 2.47, "tensor": [[2.6, 0, 0.04], [0, 2.36, 0], [0.05, 0, 2.44]]}, {"site": "Lu1", "mean": 3.6, "tensor": [[3.38, 0, -0.2], [0, 4.02, 0], [-0.09, 0, 3.41]]}, {"site": "Lu2", "mean": 3.68, "tensor": [[3.33, 0, -0.15], [0, 3.82, 0], [-0.06, 0, 3.88]]}, {"site": "O1", "mean": -2.42, "tensor": [[-2.3, 0, 0.02], [0, -2.58, 0], [0.13, 0, -2.38]]}, {"site": "O2", "mean": -2.44, "tensor": [[-2.78, 0, -0.02], [0, -2.54, 0], [-0.02, 0, -2.01]]}, {"site": "O3", "mean": -2.42, "tensor": [[-2.31, 0, 0.01], [0, -2.54, 0], [-0.04, 0, -2.41]]}, {"site": "O4", "mean": -2.46, "tensor": [[-1.92, 0, 0.42], [0, -2.54, 0], [0.56, 0, -2.93]]}]}, "ground_state": {"method": "r²SCAN", "program": "dft", "energy_above_hull_meV_per_atom": 32, "magnetic_order": "none"}, "notes_on_the_results": {"notes": ["The field's k-mesh was a little too coarse. So the response is corrected by two thirds of the change that r²SCAN shows from that mesh to a converged one, since HSE06's electronic permittivity changed by about that share in our tests. Uncorrected, its mean is 3.73."]}, "run_times": {"this_property": ["HSE06 single point (28 atoms, 8 k-points): 43 s on 16 vCPUs (AMD EPYC).", "HSE06 DFPT permittivity and Born charges with their ground state (28 atoms, 8 k-points): 9.4 min on 16 vCPUs (AMD EPYC).", "r²SCAN DFPT permittivity and Born charges with their ground state, 2 runs (28 atoms): 87 s (8 k-points) and 6.1 min (24 k-points, 160-point k-mesh for the field's response in a reduced basis) on 16 vCPUs (AMD EPYC).", "Together these used 4.7 vCPU-hours."]}}